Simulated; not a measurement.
{"formula": "FeWO4", "space_group": "Cmmm", "property": "relaxed structure and formation energy", "method": {"name": "r²SCAN+U (U = 2.5 eV on Fe and 3 eV on W)", "program": "dft", "known_error": "On oxides and halides with a U in our tests, it missed measured formation enthalpies by 0.03 eV per atom and volumes by 1% on average. Its competing phases and elements may have used any of our builds. Put on one zero, their energies agreed within 0.13 meV per atom in nine of ten, but about one magnetic run in fifty ended in another state."}, "notes": ["A learned potential took the relaxation's first steps, and DFT finished it. No distortion of lower symmetry was looked for, except any that an order of spins or orbitals brings, so the crystal may be unstable against one.", "The values with spin–orbit coupling rest on a further run, with no atom moved and the spins started along c. All the others leave it out.", "The hull is built from a list of measured and predicted phases of these elements, in the same method. Most of those were relaxed by a learned potential and then loosely by DFT, which in a few left the potential's cell as it was.", "The energies of the metals with a U, and of O₂, F₂ and Cl₂, each have a shift that is fitted to measured formation enthalpies.", "A label such as O1 counts that element's sites, in the structure's order.", "The formation energy is relative to Fe's fitted energy, W's fitted energy and O₂'s fitted energy.", "Its gap is called direct or indirect in the zone of the magnetic cell, which is twice as large as the crystal's primitive cell and folds its bands.", "The formation energy isn't corrected for spin–orbit coupling.", "The gap in r²SCAN+U may be too narrow, but a U on Mo or W can also open a gap in a crystal that is really a metal.", "The magnetic orders were compared without spin–orbit coupling, which is strong on W, and can change which is lowest.", "r²SCAN+U can choose the wrong magnetic order, or give one to a crystal that really has none."], "caution": "Some of these results are doubtful; see the notes after them.", "values": {"formation_energy_eV_per_atom": -1.964, "energy_above_hull_meV_per_atom": 79, "band_gap_eV": 0.97, "gap_is_direct": false, "least_direct_gap_eV": 1.23, "density_g_per_cm3": 7.67, "volume_Å3_per_atom": 10.95, "magnetic_order": "antiferromagnetic", "kind_of_order_is_decided_in_this_method": true, "net_moment_μB_per_formula_unit": 0.0, "band_gap_with_spin_orbit_eV": 0.97, "dimensions_of_bonding": 3, "is_polar": false, "nearest_neighbours_Å": {"W–O": 1.9, "Fe–O": 2.0}, "neighbours": {"Fe": "6 O (2 at 2.00 and 4 at 2.04 Å) [FeO₆ octahedron, angles 80 to 100°]", "W": "6 O (2 at 1.90 and 4 at 2.01 Å) [WO₆ octahedron, angles 78 to 102°]", "O1": "1 W at 1.90 Å and 2 Fe at 2.04 Å", "O2": "1 Fe at 2.00 Å and 2 W at 2.01 Å"}, "shortest_distances_of_other_pairs_Å": {"Fe–Fe": 3.12, "W–W": 3.12, "Fe–W": 3.58}, "lowest_mixture_of_other_formulas": [{"formula": "W17O47", "space_group": "P2/m", "share_of_atoms": 0.627, "formation_energy_eV_per_atom": -2.182, "structure_is_from": "the Materials Project"}, {"formula": "Fe3O4", "space_group": "Imma", "share_of_atoms": 0.36, "formation_energy_eV_per_atom": -1.65, "structure_is_from": "the Materials Project"}, {"formula": "Fe", "share_of_atoms": 0.012}], "energy_above_that_mixture_meV_per_atom": -1}, "measured": ["Measured on FeWO4 (ferberite (wolframite type), P2/c): density 7.52 g/cm³ (298 K, X-ray density, X-ray diffraction).", "Measured on FeWO4 (ferberite, P2/c): density 7.51 g/cm³ (natural mineral).", "Measured on FeWO4 (P2/c): formation enthalpy -1155 kJ/mol, or -1.9951 eV/atom (298 K).", "Measured on FeWO4 (P2/c): formation enthalpy -274.1 kcal/mol (298 K).", "Measured on FeWO4 (P2/c): formation enthalpy -1155 kJ/mol (298 K).", "Measured on FeWO4 (P2/c): volume 11.66 Å³/atom (diffraction)."], "structure": {"cell": {"a": 6.437, "b": 6.542, "c": 3.121}, "sites": [["Fe", "2a", 0, 0, 0], ["W", "2c", 0.5, 0, 0.5], ["O", "4h", 0.2042, 0, 0.5], ["O", "4i", 0, 0.3063, 0]], "relaxed_in": "r²SCAN+U (U = 2.5 eV on Fe and 3 eV on W)", "before_relaxation": {"source": "a calculated one from the Alexandria database", "space_group": "Cmmm", "cell": {"a": 6.525, "b": 6.643, "c": 3.174}, "sites": [["Fe", "2a", 0, 0, 0], ["W", "2c", 0.5, 0, 0.5], ["O", "4h", 0.2013, 0, 0.5], ["O", "4i", 0, 0.3053, 0]]}}, "notes_on_the_results": {"notes": ["Through its 6 O, Fe shares edges with 2 Fe, and corners with 8 W. Through its 6 O, W shares edges with 2 W, and corners with 8 Fe.", "The crystal lies 79 meV per atom above another structure of this formula, a measured one (COD 9008124) in space group P2/c. That structure has a formation energy of −2.043 eV per atom and 11.3 Å³ per atom, and is listed with 12 atoms in its primitive cell. On its own mesh of k-points, that structure's gap is 2.0 eV in r²SCAN+U (a full calculation may find another magnetic order, and a gap that differs by about 1 eV).", "The lowest calculated mixture of competing phases rests on the fitted energy of Fe, with which that metal's compounds are usually off by 0.1 eV for each of its atoms, and seldom by over 0.3. Alloys and other metal-rich compounds of Fe are left out in r²SCAN+U, and one of them might lower the mixture.", "Occupations of the d shells' natural orbitals, out of 1 for each spin, with U = 2.5 eV on Fe and 3 eV on W: Fe, majority 1.00 × 2, 0.99 × 3 and minority 0.29, 0.24, 0.09, 0.08, 0.05; W, majority 0.96, 0.39, 0.34, 0.31 × 2 and minority 0.36, 0.34, 0.27, 0.24, 0.15.", "The electrons with a U may settle in several states, and this is the lowest that a search found in this cell.", "A U works against bonds between atoms of Mo or W, and favours moments in their place. In our tests the U stretched the Mo–Mo pairs of four halides 0.6 to 0.7 Å beyond their measured lengths, which r²SCAN alone missed by 0.2 to 0.3. It stretched two other crystals' by 0.2, and left several as they were. In this crystal, atoms of Mo or W have moments, and their polyhedra share edges or faces. Not all such neighbours really bond. But if these do, their moments, their couplings and the gap may be false, and a form with shorter bonds may be more stable. An oxide may also seem much more stable than it is: of 36 with such moments, the U lowered the energy above the hull in 28, and by over 100 meV per atom in 11."]}, "run_times": {"relaxation_and_ground_state": ["The learned potential PET-OMat, first guess at the structure, which DFT may not use (6 atoms): 8 s on 4 vCPUs (AMD EPYC).", "r²SCAN+U single point, 20 runs: from 6 s (6 atoms, 300 k-points, light settings) to 20 s (12 atoms, 300 k-points, spin-polarised) on 4 vCPUs (AMD EPYC), summing to 3.6 min.", "r²SCAN+U single point, 8 runs (spin-polarised, light settings): from 10 s (24 atoms, 75 k-points) to 23 s (24 atoms, 96 k-points) on 16 vCPUs, summing to 1.9 min.", "r²SCAN+U search for the lowest filling of the orbitals, 2 runs (spin-polarised, light settings): 10 s (12 atoms, 45 k-points) and 59 s (6 atoms, 54 k-points) on 4 vCPUs (AMD EPYC).", "r²SCAN+U relaxation (6 atoms, 300 k-points, spin-polarised, 6 steps): 17 s on 4 vCPUs (AMD EPYC).", "r²SCAN+U relaxation (12 atoms, 72 k-points, spin-polarised, 6 steps): 10 s on 16 vCPUs (AMD EPYC).", "r²SCAN+U single point with band energies, 3 runs (12 atoms, 300 k-points, spin-polarised): from 9 s (bands at 15 k-points) to 12 s (bands at 191 k-points) on 16 vCPUs (AMD EPYC), summing to 30 s.", "r²SCAN+U single point with band energies (12 atoms, 90 k-points, bands at 14 k-points, spin-polarised): 18 s on 4 vCPUs (AMD EPYC).", "r²SCAN+U+SOC single point with band energies (12 atoms, 90 k-points, bands at 14 k-points): 15 s on 16 vCPUs (AMD EPYC).", "Together these used 67 vCPU-minutes."]}}